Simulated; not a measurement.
{"material": "amorphous SiO₂/largely crystalline HfO₂ with an oxide layer of 75% Li and 25% Ba", "family": "dipole layers between amorphous silica and largely crystalline hafnia", "design": {"dopant": "Li", "codopant": "Ba", "share": 25}, "added_cations_1e14_per_cm2": {"Ba": 1.81, "Li": 5.44}, "method": "Learned potentials made this structure. NEP89 quenched the two films, and PET-MAD relaxed them, and then, with every mass set to 25 u, melted the middle of the stack at 5000 K, held it at 3200 K for 4.5 ps, cooled it to 1400 K in 9 ps and then to 100 K, and relaxed it. r²SCAN at 500 eV (PAW, Γ point, dipole correction) then relaxed it for up to 12 steps, towards 0.12 eV/Å. Atoms tagged 0 stayed where the potentials put them, and those tagged 2 moved as one body. The undoped stacks' and crystalline oxides' values were calculated beforehand in the DFT code, with the same PAW files. A threshold shift is the vacuum step of a blank, which is the same stack with a layer of HfO₂, less this stack's.", "check_against_measurements": "This method missed its check: for six elements, differences between mean shifts were 0.32 V off, where 0.25 was allowed and predicting no change gives 0.44. That supports a large change's direction, and not its size. The other quantities are unchecked. No measured shift was compared for Ba. No measured shift was compared for Li.", "limits": "There is no silicon channel, gate metal or fixed charge, and the layer was put at the interface by hand. The potentials have no explicit long-range electrostatics. PET-MAD's energies favour large dipoles more than r²SCAN's do, so it probably exaggerates differences between layers. The slab's free faces can set its gap. The melt's height is fixed by an assumed volume for each oxide, which the added thickness mostly repeats.", "note": "This is one small glass. Its step scatters from glass to glass by 0.6 to 1.2 V, depending on the layer, so only the mean of many is a prediction. A state's shares are as the DFT code divides it among the atoms, and another division would give other shares.", "zero_of_the_shifts": "The blank only adds HfO₂ to HfO₂, which should shift nothing, yet its vacuum step lies 0.26 ± 0.05 V from that of the stack with no layer, for an unknown cause. So the zero of these shifts is unsure by about that much, and those from the blank were mostly more negative than the measured ones.", "threshold_shift_of_all_cells_V": {"mean": -1.077, "standard_error": 0.077, "cells": 126, "mean_from_the_stack_with_no_layer": -0.805}, "r2SCAN": {"vacuum_step_hafnia_less_silica_eV": 0.029, "slab_gap_eV": 4.252, "highest_filled_state_shares": {"O": 0.94, "Si": 0.0, "Hf": 0.05, "Li": 0.0, "Ba": 0.0}, "lowest_empty_state_shares": {"O": 0.68, "Si": 0.28, "Hf": 0.0, "Li": 0.03, "Ba": 0.0}, "threshold_shift_V": -0.763, "largest_force_left_eV_per_angstrom": 0.115, "dopants": {"Ba": {"effective_coordination_number": 6.52, "oxygen_bond_angstrom": 2.811, "share_of_its_oxygens_on_Si": 0.5, "share_of_its_oxygens_on_Hf": 0.5}, "Li": {"effective_coordination_number": 3.29, "oxygen_bond_angstrom": 1.945, "share_of_its_oxygens_on_Si": 0.52, "share_of_its_oxygens_on_Hf": 0.52}}, "Si_O_Si_bridges": 43, "oxygens_on_one_Si": 10, "O_O_bonds": 0}, "structure_from_the_learned_potentials": {"cell_angstrom": [10.5, 10.5, 28.0], "elements": "O O Si O O O O O O O Si O O O Si Si O O Si Si O O Si Si O O Si O Si Si O Si Si Si Si Si O Si Si O Si O Si O O O O O Si O O O O O O Si O O O O O O O Si O O Si O O O O O O Hf Hf Hf O O O Hf O O O O O Hf O O O Hf Hf Hf O O O Hf O O O O O Hf O O O O O O O Hf O O O O Hf O Hf O O Hf Hf O O O Hf O O O O O Hf O Hf Hf Hf Hf O Hf O O O Hf O Hf Li O Ba O Li Li Ba Li O O Li Li O", "tags": "1010001011010010111101101000001110001111111110101111000010000010000101112211222121112211111212222121121221212212111112122111222222211112111222211111111111111", "positions_angstrom": [[8.315, 8.928, 10.039], [10.096, 2.97, 6.206], [1.176, 9.707, 11.479], [10.276, 7.886, 8.33], [8.275, 9.634, 7.686], [0.673, 5.413, 7.448], [8.12, 4.519, 10.595], [6.567, 9.819, 5.541], [1.217, 6.243, 9.854], [1.019, 3.453, 13.774], [7.968, 6.648, 6.555], [5.953, 6.274, 13.433], [10.433, 0.871, 7.751], [6.603, 4.826, 8.547], [6.381, 7.188, 12.22], [10.237, 1.318, 6.196], [8.99, 2.037, 10.792], [9.793, 2.224, 16.316], [8.638, 2.187, 15.161], [2.311, 5.496, 10.797], [8.426, 7.992, 5.7], [4.072, 2.021, 11.297], [8.289, 1.562, 12.249], [3.906, 7.888, 8.105], [3.636, 6.436, 10.837], [9.047, 0.356, 5.572], [1.273, 0.52, 8.582], [5.052, 3.951, 6.726], [8.095, 9.594, 6.073], [8.754, 8.41, 8.638], [5.619, 4.056, 11.054], [3.856, 8.006, 11.007], [3.262, 2.563, 9.964], [2.573, 0.771, 6.042], [4.541, 2.48, 7.177], [5.128, 10.182, 6.206], [2.574, 8.799, 11.541], [0.506, 4.614, 12.835], [8.98, 8.965, 12.7], [7.794, 7.907, 12.375], [6.642, 4.964, 10.185], [5.177, 8.335, 11.916], [5.335, 2.822, 12.089], [2.759, 4.076, 10.183], [1.847, 5.445, 12.329], [2.347, 10.496, 7.478], [9.082, 2.126, 13.541], [4.578, 6.407, 7.956], [9.378, 3.582, 10.269], [10.486, 4.082, 11.327], [6.429, 6.5, 10.709], [6.704, 1.887, 12.113], [7.896, 7.128, 8.124], [5.435, 1.147, 6.888], [3.135, 2.264, 6.38], [9.962, 4.317, 7.169], [8.478, 10.459, 12.231], [4.354, 2.448, 8.783], [2.32, 7.533, 7.867], [6.473, 6.124, 6.198], [8.878, 5.3, 6.445], [1.109, 0.936, 5.361], [4.29, 8.564, 9.531], [0.96, 6.769, 8.342], [9.624, 3.639, 8.615], [4.681, 8.892, 7.092], [5.628, 5.337, 7.349], [1.957, 1.752, 9.417], [3.78, 10.468, 5.282], [10.408, 8.768, 11.913], [1.46, 0.422, 12.43], [0.839, 10.049, 9.846], [5.629, 5.67, 20.707], [6.884, 2.168, 22.288], [8.038, 4.664, 16.957], [5.768, 2.054, 18.458], [8.352, 5.673, 20.894], [5.63, 2.169, 20.706], [5.592, 0.42, 22.663], [5.948, 6.897, 15.366], [5.59, 7.425, 22.663], [4.64, 2.129, 16.835], [9.986, 3.947, 18.906], [9.934, 5.64, 16.822], [0.337, 3.921, 22.655], [9.468, 7.421, 21.181], [2.234, 5.526, 17.673], [6.533, 0.092, 17.814], [5.894, 5.084, 16.592], [2.636, 7.468, 16.902], [7.45, 9.639, 16.217], [6.886, 9.167, 22.288], [1.406, 7.799, 18.482], [3.104, 2.172, 20.902], [5.632, 9.166, 20.705], [9.466, 3.921, 21.18], [0.338, 0.42, 22.656], [6.336, 8.008, 17.343], [8.354, 9.17, 20.894], [9.125, 8.84, 16.988], [1.911, 2.549, 17.813], [4.216, 7.424, 21.193], [9.212, 8.765, 14.285], [8.033, 7.419, 22.711], [2.778, 3.921, 22.715], [4.377, 7.331, 19.008], [5.59, 3.923, 22.663], [7.363, 3.02, 17.971], [8.031, 3.921, 22.707], [1.629, 9.17, 22.288], [9.509, 0.479, 19.087], [0.336, 7.421, 22.656], [7.759, 3.53, 15.264], [7.923, 6.462, 15.68], [5.517, 5.673, 18.52], [10.098, 5.716, 13.624], [0.018, 2.06, 18.213], [0.38, 5.665, 20.699], [7.431, 5.754, 18.541], [1.63, 5.669, 22.287], [6.885, 5.671, 22.288], [9.563, 7.357, 19.131], [4.265, 0.52, 19.053], [7.701, 0.882, 15.33], [9.467, 0.422, 21.182], [3.102, 9.173, 20.902], [2.778, 0.422, 22.718], [3.102, 5.672, 20.901], [0.377, 2.169, 20.7], [8.033, 0.42, 22.71], [4.218, 0.422, 21.194], [6.175, 8.865, 14.89], [9.843, 6.975, 15.137], [10.428, 9.207, 18.51], [5.139, 9.203, 18.491], [4.218, 3.923, 21.191], [4.634, 3.903, 19.038], [2.921, 0.893, 17.116], [3.996, 6.668, 15.696], [0.379, 9.166, 20.7], [8.35, 2.17, 20.894], [1.631, 2.17, 22.287], [2.776, 7.421, 22.716], [0.426, 5.853, 18.562], [8.1, 7.393, 17.962], [3.657, 9.328, 17.093], [3.967, 0.042, 13.599], [4.888, 2.997, 13.602], [5.915, 3.036, 15.326], [9.163, 0.072, 10.204], [2.975, 4.044, 15.226], [6.508, 8.426, 9.926], [1.125, 0.125, 17.733], [2.551, 1.146, 15.248], [1.061, 1.594, 13.865], [2.876, 3.934, 18.418], [1.19, 7.564, 15.623]]}, "structure_after_r2SCAN": {"cell_angstrom": [10.5, 10.5, 28.0], "elements": "O O Si O O O O O O O Si O O O Si Si O O Si Si O O Si Si O O Si O Si Si O Si Si Si Si Si O Si Si O Si O Si O O O O O Si O O O O O O Si O O O O O O O Si O O Si O O O O O O Hf Hf Hf O O O Hf O O O O O Hf O O O Hf Hf Hf O O O Hf O O O O O Hf O O O O O O O Hf O O O O Hf O Hf O O Hf Hf O O O Hf O O O O O Hf O Hf Hf Hf Hf O Hf O O O Hf O Hf Li O Ba O Li Li Ba Li O O Li Li O", "tags": "1010001011010010111101101000001110001111111110101111000010000010000101112211222121112211111212222121121221212212111112122111222222211112111222211111111111111", "positions_angstrom": [[8.302, 8.939, 10.025], [10.096, 2.97, 6.206], [1.116, 9.736, 11.443], [10.276, 7.886, 8.33], [8.275, 9.634, 7.686], [0.673, 5.413, 7.448], [8.078, 4.551, 10.597], [6.567, 9.819, 5.541], [1.176, 6.264, 9.859], [0.797, 3.523, 13.765], [7.968, 6.648, 6.555], [5.802, 6.242, 13.265], [10.433, 0.871, 7.751], [6.603, 4.826, 8.547], [6.301, 7.206, 12.131], [10.237, 1.318, 6.196], [8.883, 2.054, 10.682], [9.512, 2.248, 16.131], [8.393, 2.243, 14.956], [2.268, 5.51, 10.795], [8.426, 7.992, 5.7], [3.982, 2.049, 11.251], [8.151, 1.574, 12.112], [3.906, 7.888, 8.105], [3.577, 6.471, 10.839], [9.047, 0.356, 5.572], [1.273, 0.52, 8.582], [5.052, 3.951, 6.726], [8.095, 9.594, 6.073], [8.754, 8.41, 8.638], [5.541, 4.103, 11.0], [3.786, 8.044, 10.992], [3.213, 2.601, 9.918], [2.573, 0.771, 6.042], [4.541, 2.48, 7.177], [5.128, 10.182, 6.206], [2.51, 8.823, 11.54], [0.37, 4.668, 12.774], [8.865, 9.011, 12.563], [7.727, 7.89, 12.274], [6.604, 4.992, 10.171], [5.137, 8.386, 11.837], [5.244, 2.859, 12.014], [2.724, 4.12, 10.116], [1.783, 5.427, 12.316], [2.347, 10.496, 7.478], [8.939, 2.157, 13.383], [4.578, 6.407, 7.956], [9.318, 3.597, 10.24], [10.45, 4.08, 11.261], [6.367, 6.543, 10.608], [6.573, 1.888, 11.971], [7.896, 7.128, 8.124], [5.435, 1.147, 6.888], [3.135, 2.264, 6.38], [9.962, 4.317, 7.169], [8.338, 10.479, 12.065], [4.354, 2.448, 8.783], [2.32, 7.533, 7.867], [6.473, 6.124, 6.198], [8.878, 5.3, 6.445], [1.109, 0.936, 5.361], [4.224, 8.602, 9.516], [0.96, 6.769, 8.342], [9.624, 3.639, 8.615], [4.681, 8.892, 7.092], [5.628, 5.337, 7.349], [1.922, 1.787, 9.368], [3.78, 10.468, 5.282], [10.339, 8.814, 11.87], [1.379, 0.51, 12.306], [0.833, 10.029, 9.799], [5.282, 5.693, 20.401], [6.537, 2.191, 21.983], [7.82, 4.692, 16.749], [5.474, 2.071, 18.186], [8.006, 5.695, 20.588], [5.283, 2.192, 20.4], [5.245, 0.442, 22.357], [5.708, 6.934, 15.173], [5.244, 7.448, 22.357], [4.372, 2.152, 16.559], [9.622, 3.997, 18.603], [9.71, 5.666, 16.552], [-0.01, 3.944, 22.349], [9.122, 7.444, 20.876], [1.987, 5.566, 17.429], [6.25, 0.129, 17.533], [5.618, 5.086, 16.315], [2.399, 7.509, 16.684], [7.213, 9.692, 15.943], [6.54, 9.19, 21.983], [1.127, 7.829, 18.236], [2.758, 2.194, 20.597], [5.286, 9.188, 20.399], [9.12, 3.943, 20.875], [-0.009, 0.443, 22.35], [6.074, 8.066, 17.05], [8.007, 9.192, 20.589], [8.851, 8.85, 16.727], [1.629, 2.582, 17.612], [3.87, 7.446, 20.887], [9.01, 8.894, 14.161], [7.687, 7.442, 22.406], [2.432, 3.944, 22.409], [4.065, 7.362, 18.67], [5.244, 3.946, 22.358], [7.043, 3.053, 17.688], [7.685, 3.944, 22.401], [1.282, 9.192, 21.982], [9.186, 0.49, 18.794], [-0.01, 7.443, 22.35], [7.561, 3.612, 15.017], [7.682, 6.509, 15.483], [5.206, 5.68, 18.236], [9.921, 5.818, 13.42], [-0.258, 2.087, 18.013], [0.033, 5.688, 20.393], [7.117, 5.8, 18.264], [1.284, 5.691, 21.981], [6.539, 5.694, 21.982], [9.261, 7.372, 18.826], [3.957, 0.541, 18.76], [7.413, 0.96, 15.072], [9.121, 0.444, 20.877], [2.755, 9.196, 20.597], [2.431, 0.444, 22.412], [2.756, 5.695, 20.595], [0.03, 2.191, 20.395], [7.687, 0.442, 22.404], [3.871, 0.444, 20.888], [5.964, 8.901, 14.604], [9.6, 7.049, 14.956], [10.144, 9.235, 18.238], [4.87, 9.244, 18.201], [3.872, 3.946, 20.886], [4.315, 3.919, 18.733], [2.623, 0.927, 16.898], [3.747, 6.735, 15.447], [0.032, 9.189, 20.395], [8.003, 2.193, 20.588], [1.284, 2.193, 21.981], [2.43, 7.444, 22.41], [0.16, 5.902, 18.295], [7.807, 7.424, 17.664], [3.394, 9.379, 16.8], [3.93, 0.156, 13.553], [4.781, 3.025, 13.514], [5.717, 3.139, 15.208], [9.103, 0.126, 10.117], [2.836, 4.091, 15.098], [6.471, 8.492, 9.927], [0.835, 0.161, 17.488], [2.297, 1.19, 15.035], [0.912, 1.646, 13.746], [2.555, 3.981, 18.182], [0.941, 7.631, 15.417]]}, "run_times": ["melt and quench of 2 cells with the learned potential PET-MAD, 64 runs (157 atoms): 1,957 to 4,808 s each on 4 vCPUs (AMD EPYC, Intel Xeon).", "r²SCAN relaxation, 126 runs (157 atoms): 85 to 944 s each on 16 vCPUs (AMD EPYC, Intel Xeon).", "HSE06 single point, 4 runs (157 atoms): 383 to 562 s each on 16 vCPUs (AMD EPYC)."]}